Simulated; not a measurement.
{"formula": "BaZnAl", "space_group": "Cmcm", "property": "optical response and colour of a metal", "method": {"name": "r²SCAN+rVV10", "program": "dft", "known_error": "In our tests on 21 metals, its reflectance near 633 nm missed the measured one by 4 percentage points in the median, but by 19 to 28 in copper, TiN and AuAl₂, and in an earlier test by 38 in VN."}, "notes": ["The spectrum is that of independent particles, without local fields or spin–orbit coupling. The free electrons' damping isn't calculated, but taken as 0.1 eV. The transitions between bands are smeared by 0.1 eV, and their lifetimes, which would smooth peaks and dips, are left out.", "A reflectance is a flat surface's at normal incidence, and the colour is that of its mirror reflection in daylight. They and ε are means over polarisations. The film is free-standing and has that mean ε, and the sunlight is AM1.5G. The sphere is far smaller than the wavelength, and a value for a range is a mean over photon energy. The dip is the lowest clear local minimum from 390 to 750 nm, and its place is only rough.", "Local fields would change ε most for light polarised perpendicular to its layers.", "The lowest plasmon is taken as the first energy at which ε₁ rises through zero with an ε₂ under 2, or under 5 if that zero is sharp. The strongest peak of energy loss can lie far higher. Over 8 eV ε₁ often grazes zero, so the plasmon can be many eV wide, and another zero could have counted. Its energy hasn't been tested against measurement."], "structure": {"cell": {"a": 4.279, "b": 20.033, "c": 4.297}, "sites": [["Ba", "4c", 0, 0.1043, 0.25], ["Zn", "4c", 0, 0.3232, 0.25], ["Al", "4c", 0, 0.7501, 0.25]], "relaxed_in": "r²SCAN+rVV10", "starting_structure": "a calculated one from the Alexandria database"}, "values": {"unscreened_plasma_energy_of_free_electrons_eV": 3.8, "least_unscreened_plasma_energy_over_polarisations_eV": 2.7, "polarisation_of_plasmon_and_onset": "along c", "lowest_plasmon_eV": 9.6, "interband_onset_eV": null, "reflectance_percent": {"450 nm": 49, "550 nm": 50, "633 nm": 55, "650 nm": 55}, "permittivity_at_633_nm": {"ε1": -3.3, "ε2": 13}, "dip_in_reflectance": {"wavelength_nm": 520, "reflectance_percent": 48}, "interband_ε2": {"0.5 eV": 48, "0.75 eV": 23, "1 eV": 16, "1.25 eV": 13, "1.5 eV": 18, "2 eV": 12, "3 eV": 12, "5 eV": 3.9}, "plasmonic_quality_−ε1/ε2_at_633_nm": 0.25, "colour_CIELAB": {"L*": 76, "a*": 3, "b*": 1, "C*": 4}, "sunlight_absorbed_by_an_opaque_piece_percent": 45, "daylight_through_a_10_nm_film_percent": 35, "width_of_hyperbolic_range_eV": 0.0, "absorption_of_a_small_sphere_in_water_um2_per_um3": {"400 to 700 nm": 20, "700 to 1350 nm": 7.4}, "mean_interband_ε2_from_800_to_2500_nm": 21}, "ground_state": {"method": "r²SCAN+rVV10", "program": "dft", "energy_above_hull_meV_per_atom": 52, "magnetic_order": "none"}, "notes_on_the_results": {"notes": ["The free electrons' plasma energy is 3.80 eV (4.2 along a, 2.7 along b and 4.3 along c). The plasmon is given for light polarised along c, where the crystal conducts best. That polarisation's ε₁ first rises through zero at 1.29 eV, but with an ε₂ of 15 that is too damped to count as a plasmon. The lowest zero that is sharp, or has little loss, is the plasmon at 9.60 eV.", "Up to 8 eV, the mean ε₂ of the transitions between bands has a local peak of 21 at 1.6 eV. For light polarised along c, the ε₂ of the transitions between bands is already over 1 at 0.3 eV, the lowest energy that is looked at, so no onset is given. A clear window, in which it stays under 1 just above the plasmon, is looked for only where the plasmon lies under 5 eV.", "At 633 nm, by axis, ε is −7.4 + 13i along a, 6.6 + 12i along b and −9.2 + 15i along c. Depending on the polarisation, it reflects 61% along a, 39% along b and 64% along c, a contrast of 25 points.", "The absorption of a small sphere of it in water has no strong, clear peak between 0.5 and 5 eV, but rises to 141 μm² per μm³ by 5 eV. The sphere's plasmon needs ε₁ near −3.5 and a small ε₂.", "From 1.11 eV to 2.87 eV, ε₁ is negative for one polarisation and positive for another. But to count as hyperbolic it has to be larger in size than ε₂ in both, and no such range is 0.05 eV wide. Within that stretch it comes nearest at 2.04 eV, where ε is −6.1 + 11i along a, 7.0 + 12i along b and −8.1 + 13i along c."]}, "run_times": {"this_property": ["r²SCAN+rVV10 single point with independent-particle optics (6 atoms, 360 k-points, 180-point k-mesh for the optics, 86 bands, k·p interpolation between the k-points): 50 s on 4 vCPUs (AMD EPYC)."]}}